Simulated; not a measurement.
{"material": "amorphous Al₀.₈Si₀.₂O₀.₉₇N₀.₄₂ on 4H-SiC", "family": "amorphous insulators on GaN and silicon carbide", "design": {"channel": "4H-SiC", "host": "Al", "guest": "Si", "share": 0.2, "nitrogen": 0.3}, "what": "one cell of amorphous Al₀.₈Si₀.₂O₀.₉₇N₀.₄₂", "formula": "Al42N22O52Si11", "method": "Quenched from the melt with the learned potential PET-MAD, which also gave the vibrations, and relaxed with its cell in r²SCAN (our DFT code). The gap with vibrations is from one snapshot, so its difference from the gap at rest is noisy. A gap is at Γ. It passes over one filled level for every 20 anions, and up to as many empty ones that are spread over fewer than ten atoms. Our DFT code is version 0.2.0, and VASP is version 6.6.1, in our patched build r10. PET-MAD gives forces in two ways, as the gradient of its energy and by a quicker direct prediction, which needn't agree with it. This cell was quenched with the gradient, and the glasses in the method's own check against measurements with the direct forces. The optical permittivity is from r²SCAN in VASP.", "check_against_measurements": {"summary": "Barriers for holes were compared with 18 photoemission values from three groups, mostly of simple oxides on GaN. A change of insulator within one group's values was 0.63 eV off, against 1.03 eV for predicting no change, but among the metal oxides alone it was hardly better than predicting no change. Barriers for electrons failed the same check (1.6 eV off, no better than no change), and oxynitrides, the interface's own dipole and the other properties are unchecked.", "properties": {"barrier for holes": {"bar": "missed, with an error in a change of 0.63 eV, where 0.5 was allowed and predicting no change gives 1.03", "least_change_taken_as_resolved": "0.65 eV"}}, "failed": {"barrier for electrons": "an error in a change of 1.63 eV, against a bar of 0.50 and 1.60 for predicting no change"}}, "known_limit": "Against 12 measured cases on GaN and SiC, ten of this method's conduction edges were within about 0.8 eV, as often high as low. MgO's was about 3 eV too low, and that of an oxide of Al and Ti 1.5 eV too high. So a change in the barrier for electrons between insulators was no better than predicting none.", "caveats": ["By our own rule, a cell is partly crystallised if its cations' strongest Bragg peak is over half a perfect crystal's. Glassy ones have 0.15 to 0.4 of it, and some lie between.", "The hybrid's gaps of these glasses can miss those of real films by about 2 eV either way. Silica's is 9.9 eV against a measured 8.9 (Afanas'ev and Stesmans, 2000), and MgO's barriers on GaN are 2.3 eV for holes and 0.1 for electrons, against a measured 1.2 and 2.8 (Supardan and colleagues, 2019)."], "quench_ps": 14.1, "partly_crystallised": false, "density_g_cm3": 3.042, "optical_permittivity_zz": 3.164, "gap_ev": {"r2scan": 3.733, "hse06": 4.589, "dielectric_dependent_pbe0": 5.905, "dielectric_dependent_pbe0_with_vibrations": 5.65}, "cations": {"Al": {"anions_around": 4.452, "median_bond_angstrom": 1.856}, "Si": {"anions_around": 4.0, "median_bond_angstrom": 1.673}}, "largest_force_left_ev_angstrom": 0.028, "structure_from_learned_potential": {"lattice_angstrom": [[11.26, 0.0, 0.0], [0.0, 11.26, 0.0], [0.0, 0.0, 11.26]], "sites_fractional": [["Si", 0.3904, 0.2917, 0.3868], ["O", 0.4217, 0.3841, 0.2827], ["N", 0.5044, 0.1527, 0.8734], ["O", 0.851, 0.991, 0.7201], ["N", 0.7219, 0.8755, 0.1075], ["O", 0.2995, 0.5437, 0.6468], ["O", 0.0061, 0.7788, 0.4125], ["Al", 0.8292, 0.9604, 0.1962], ["N", 0.1139, 0.5528, 0.4852], ["Si", 0.651, 0.2324, 0.4226], ["O", 0.6687, 0.5969, 0.6452], ["N", 0.3336, 0.2155, 0.0126], ["N", 0.1645, 0.3631, 0.65], ["N", 0.1327, 0.1177, 0.6231], ["Al", 0.8174, 0.8262, 0.7331], ["O", 0.1024, 0.3307, 0.9487], ["Al", 0.557, 0.9025, 0.1277], ["Al", 0.0536, 0.0606, 0.4889], ["Si", 0.7029, 0.7315, 0.1496], ["Si", 0.6337, 0.1401, 0.8044], ["O", 0.8912, 0.2696, 0.0295], ["Al", 0.2025, 0.6446, 0.3515], ["Al", 0.1348, 0.9112, 0.2319], ["Al", 0.6702, 0.8751, 0.9085], ["Al", 0.8952, 0.2669, 0.4269], ["Si", 0.3413, 0.546, 0.1415], ["Al", 0.045, 0.2482, 0.6736], ["O", 0.7893, 0.9098, 0.3432], ["O", 0.4888, 0.4464, 0.7071], ["Al", 0.7793, 0.29, 0.1519], ["Al", 0.5529, 0.4104, 0.1962], ["Al", 0.5447, 0.5908, 0.7404], ["Si", 0.9646, 0.3489, 0.9316], ["O", 0.6426, 0.3375, 0.521], ["Si", 0.7354, 0.5994, 0.3602], ["Si", 0.3539, 0.1518, 0.869], ["Al", 0.2846, 0.0671, 0.4033], ["N", 0.5133, 0.844, 0.97], ["O", 0.9727, 0.8788, 0.1732], ["O", 0.4794, 0.5143, 0.1038], ["Al", 0.811, 0.08, 0.5955], ["N", 0.9109, 0.4906, 0.9289], ["Al", 0.2545, 0.9983, 0.6757], ["N", 0.5156, 0.198, 0.3693], ["Si", 0.9952, 0.5164, 0.4032], ["O", 0.6305, 0.5152, 0.2957], ["Al", 0.9547, 0.817, 0.9993], ["N", 0.619, 0.2885, 0.1175], ["O", 0.7076, 0.0993, 0.4635], ["N", 0.355, 0.0709, 0.5519], ["Al", 0.9799, 0.1474, 0.0873], ["Al", 0.1081, 0.2557, 0.3146], ["O", 0.5548, 0.9552, 0.2883], ["Al", 0.1392, 0.9732, 0.9469], ["Al", 0.5167, 0.1977, 0.029], ["N", 0.2801, 0.7375, 0.4604], ["O", 0.7075, 0.0448, 0.8939], ["N", 0.5534, 0.7279, 0.1849], ["O", 0.8471, 0.1132, 0.1738], ["Al", 0.5202, 0.4289, 0.5543], ["O", 0.0387, 0.5761, 0.2791], ["O", 0.6588, 0.8197, 0.7522], ["Al", 0.3277, 0.4, 0.7313], ["Al", 0.4929, 0.092, 0.2527], ["O", 0.3428, 0.6047, 0.2731], ["O", 0.0004, 0.1614, 0.3841], ["O", 0.3025, 0.454, 0.8797], ["O", 0.7876, 0.7894, 0.5663], ["Al", 0.3295, 0.6084, 0.8883], ["Al", 0.263, 0.225, 0.5813], ["Si", 0.8544, 0.552, 0.0547], ["O", 0.4806, 0.7035, 0.6485], ["O", 0.9985, 0.3724, 0.3701], ["O", 0.2961, 0.7497, 0.8293], ["O", 0.1526, 0.7563, 0.2372], ["Al", 0.2426, 0.3565, 0.9976], ["O", 0.9196, 0.9883, 0.5171], ["O", 0.3324, 0.6542, 0.0412], ["Al", 0.6531, 0.9558, 0.4043], ["O", 0.242, 0.4495, 0.1207], ["Al", 0.2491, 0.1241, 0.1291], ["O", 0.8722, 0.4686, 0.6831], ["O", 0.6371, 0.691, 0.4224], ["Al", 0.9941, 0.7188, 0.2349], ["O", 0.9478, 0.2836, 0.8], ["O", 0.3237, 0.2387, 0.7531], ["O", 0.7986, 0.6856, 0.2562], ["Al", 0.8185, 0.5973, 0.6052], ["O", 0.5776, 0.9002, 0.5258], ["Al", 0.8206, 0.3228, 0.7057], ["O", 0.1589, 0.8628, 0.6494], ["N", 0.1542, 0.9684, 0.3914], ["Al", 0.6228, 0.7605, 0.5954], ["N", 0.2484, 0.2344, 0.3998], ["O", 0.492, 0.6128, 0.8833], ["Al", 0.8644, 0.0074, 0.8764], ["O", 0.0882, 0.8235, 0.9073], ["O", 0.5195, 0.0595, 0.1039], ["N", 0.8359, 0.8455, 0.8981], ["O", 0.339, 0.073, 0.2528], ["O", 0.9467, 0.6727, 0.0805], ["N", 0.8843, 0.2314, 0.5866], ["O", 0.4658, 0.552, 0.4675], ["O", 0.6243, 0.0824, 0.6712], ["O", 0.3968, 0.3322, 0.5293], ["Al", 0.5063, 0.6319, 0.3298], ["Al", 0.3712, 0.6502, 0.5535], ["N", 0.2723, 0.0174, 0.8559], ["Al", 0.8803, 0.8522, 0.4583], ["Al", 0.4949, 0.0052, 0.6112], ["O", 0.886, 0.6847, 0.7223], ["Al", 0.9535, 0.5612, 0.7891], ["O", 0.7638, 0.2775, 0.3344], ["N", 0.9929, 0.0398, 0.9661], ["N", 0.8493, 0.553, 0.4467], ["Al", 0.3917, 0.8786, 0.8581], ["O", 0.1981, 0.9729, 0.0978], ["O", 0.8288, 0.4502, 0.1534], ["Si", 0.1539, 0.5149, 0.6256], ["N", 0.1036, 0.5989, 0.745], ["Al", 0.154, 0.829, 0.4872], ["Al", 0.4991, 0.6801, 0.0298], ["O", 0.7079, 0.2616, 0.7888], ["N", 0.1122, 0.197, 0.167], ["Al", 0.1474, 0.7547, 0.7718], ["O", 0.7268, 0.6311, 0.0432], ["O", 0.4131, 0.9254, 0.7133]]}, "structure_after_r2scan": {"lattice_angstrom": [[11.012, -0.282, -0.133], [-0.282, 11.226, 0.026], [-0.133, 0.026, 11.413]], "sites_fractional": [["Si", 0.4001, 0.3001, 0.4002], ["O", 0.4146, 0.3833, 0.2854], ["N", 0.507, 0.1446, 0.87], ["O", 0.8487, 0.9765, 0.7223], ["N", 0.7163, 0.8746, 0.1033], ["O", 0.2953, 0.5538, 0.652], ["O", 0.9971, 0.7824, 0.4029], ["Al", 0.8265, 0.9623, 0.1951], ["N", 0.0505, 0.5666, 0.5517], ["Si", 0.6598, 0.2409, 0.4383], ["O", 0.667, 0.5885, 0.6132], ["N", 0.333, 0.2146, 0.0008], ["N", 0.1693, 0.3626, 0.6559], ["N", 0.1359, 0.116, 0.627], ["Al", 0.8141, 0.8115, 0.7436], ["O", 0.0899, 0.3151, 0.9616], ["Al", 0.5488, 0.9069, 0.1264], ["Al", 0.0596, 0.0604, 0.4895], ["Si", 0.6961, 0.7288, 0.1437], ["Si", 0.6375, 0.129, 0.8051], ["O", 0.8765, 0.2661, 0.0293], ["Al", 0.2146, 0.6671, 0.3125], ["Al", 0.1297, 0.9301, 0.2266], ["Al", 0.6722, 0.8655, 0.9239], ["Al", 0.9069, 0.2689, 0.4354], ["Si", 0.3357, 0.5326, 0.1265], ["Al", 0.0471, 0.2443, 0.6793], ["O", 0.7883, 0.9133, 0.3415], ["O", 0.4992, 0.4697, 0.7126], ["Al", 0.7779, 0.2789, 0.162], ["Al", 0.5431, 0.401, 0.1958], ["Al", 0.5551, 0.6294, 0.7451], ["Si", 0.9532, 0.3452, 0.932], ["O", 0.6632, 0.342, 0.5419], ["Si", 0.736, 0.5963, 0.349], ["Si", 0.3548, 0.1517, 0.8597], ["Al", 0.2956, 0.0731, 0.4013], ["N", 0.507, 0.8488, 0.9695], ["O", 0.9673, 0.8833, 0.1694], ["O", 0.4727, 0.4969, 0.0946], ["Al", 0.8128, 0.0737, 0.6024], ["N", 0.9044, 0.487, 0.9358], ["Al", 0.2561, 0.9947, 0.671], ["N", 0.5227, 0.2101, 0.3796], ["Si", 0.997, 0.5221, 0.4221], ["O", 0.6256, 0.5117, 0.2867], ["Al", 0.9575, 0.8083, 0.0065], ["N", 0.605, 0.2641, 0.1408], ["O", 0.711, 0.104, 0.4707], ["N", 0.3607, 0.0657, 0.5509], ["Al", 0.9827, 0.1558, 0.0832], ["Al", 0.1173, 0.2574, 0.3202], ["O", 0.5653, 0.9786, 0.2776], ["Al", 0.14, 0.9801, 0.9447], ["Al", 0.5113, 0.1896, 0.0215], ["N", 0.2684, 0.7253, 0.4489], ["O", 0.7099, 0.0346, 0.8937], ["N", 0.544, 0.7222, 0.1754], ["O", 0.8456, 0.1175, 0.1771], ["Al", 0.55, 0.4549, 0.5681], ["O", 0.0609, 0.5892, 0.3064], ["O", 0.658, 0.7676, 0.7759], ["Al", 0.3436, 0.4054, 0.7267], ["Al", 0.5118, 0.1226, 0.2397], ["O", 0.3411, 0.6003, 0.2542], ["O", 0.0047, 0.164, 0.3897], ["O", 0.3024, 0.4444, 0.8733], ["O", 0.7903, 0.7796, 0.568], ["Al", 0.296, 0.605, 0.8686], ["Al", 0.2704, 0.2245, 0.5868], ["Si", 0.8515, 0.5462, 0.0595], ["O", 0.4847, 0.7108, 0.6264], ["O", 0.0156, 0.3804, 0.383], ["O", 0.2867, 0.7595, 0.8297], ["O", 0.1498, 0.7748, 0.2221], ["Al", 0.2402, 0.3506, 0.985], ["O", 0.9201, 0.9876, 0.5214], ["O", 0.3157, 0.6402, 0.0303], ["Al", 0.6556, 0.9686, 0.399], ["O", 0.2327, 0.4316, 0.1147], ["Al", 0.2563, 0.1304, 0.1286], ["O", 0.8581, 0.4741, 0.6933], ["O", 0.6398, 0.6929, 0.4014], ["Al", 0.9889, 0.7227, 0.244], ["O", 0.946, 0.2923, 0.7973], ["O", 0.3367, 0.2408, 0.7454], ["O", 0.8008, 0.6882, 0.2498], ["Al", 0.8372, 0.5985, 0.5969], ["O", 0.5853, 0.8963, 0.5158], ["Al", 0.8135, 0.3233, 0.6964], ["O", 0.1535, 0.8544, 0.6421], ["N", 0.1572, 0.9697, 0.3903], ["Al", 0.6246, 0.742, 0.5529], ["N", 0.2548, 0.2372, 0.4137], ["O", 0.4697, 0.6254, 0.8733], ["Al", 0.8694, 0.0014, 0.8759], ["O", 0.0842, 0.8285, 0.9099], ["O", 0.4998, 0.0539, 0.0956], ["N", 0.8378, 0.8407, 0.9055], ["O", 0.3493, 0.0955, 0.254], ["O", 0.9525, 0.6658, 0.0902], ["N", 0.8905, 0.2291, 0.5915], ["O", 0.4643, 0.5546, 0.4586], ["O", 0.6331, 0.0697, 0.6733], ["O", 0.4153, 0.3443, 0.539], ["Al", 0.5019, 0.6232, 0.316], ["Al", 0.3662, 0.6441, 0.5425], ["N", 0.2701, 0.017, 0.846], ["Al", 0.8759, 0.8537, 0.4578], ["Al", 0.4991, 0.9939, 0.6059], ["O", 0.9067, 0.6891, 0.7258], ["Al", 0.9524, 0.5589, 0.7994], ["O", 0.7714, 0.2818, 0.3448], ["N", 0.9986, 0.0535, 0.9618], ["N", 0.8441, 0.5489, 0.437], ["Al", 0.3886, 0.8846, 0.8565], ["O", 0.2034, 0.9797, 0.0933], ["O", 0.8244, 0.4437, 0.1579], ["Si", 0.1453, 0.5129, 0.6523], ["N", 0.1192, 0.5898, 0.7857], ["Al", 0.1496, 0.8226, 0.4817], ["Al", 0.4778, 0.6888, 0.0155], ["O", 0.7121, 0.2539, 0.7906], ["N", 0.1155, 0.1869, 0.1788], ["Al", 0.1351, 0.7586, 0.7747], ["O", 0.7261, 0.6261, 0.0452], ["O", 0.4174, 0.923, 0.7135]]}, "run_times": ["r²SCAN and HSE06 on the channel's crystal in our DFT code (8 atoms): 8 s on 16 vCPUs (Intel Xeon).", "melt and quench of the insulator on the channel with PET-MAD, 10 runs (298 atoms): 850 to 2,720 s each on 16 vCPUs (AMD EPYC, Intel Xeon).", "r²SCAN relaxation of the stack in our DFT code, 10 runs (394 atoms): 168 to 288 s each on 16 vCPUs (Intel Xeon).", "melt, quench and vibrations of the glass with PET-MAD, on its energy's gradient, 6 runs (127 atoms): 3,241 to 4,919 s each on 4 vCPUs (AMD EPYC, Intel Xeon).", "r²SCAN relaxation of the glass in our DFT code, 6 runs (127 atoms): 77 to 167 s each on 16 vCPUs (AMD EPYC).", "levels of the glass in our DFT code, once with HSE06 and twice with dielectric-dependent PBE0, 6 runs (127 atoms): 122 to 222 s each on 16 vCPUs (AMD EPYC, Intel Xeon)."]}